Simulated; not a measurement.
{"formula": "LaMg2Al9", "space_group": "R-3m", "property": "surface energy and work function", "of": {"face": "(1 0 -1 1)", "termination": "half a plane of La, with Al at 0.38 Å beneath it as cut"}, "method": {"name": "r²SCAN on a slab", "program": "dft", "known_error": "In our r²SCAN tests, work functions were 0.2 eV too low on average and up to 0.7 (37 faces of 16 crystals), and five elements' mean surface energies within 21% of measurement; compounds' are untested."}, "notes": ["The surface stress is rough: in our test on one face of a metal, it went from 0.8 to 1.9 N/m with the mesh and the thickness.", "The cut leaves half of one plane on each side, and a face that ends in a whole plane can have very different values.", "The cut breaks 18.4 La–Al (3.19 to 3.54 Å), 16.4 Mg–Al (3.14 to 3.25 Å), 14.3 Al–Al (2.73 to 3.19 Å), 4.1 Mg–Mg (3.40 Å) and 2.0 La–Mg (3.76 Å) bonds per nm², for the two new faces together.", "The slab is bare and stoichiometric. A learned potential (PET-OMat) chose its cut and starting positions, from which r²SCAN relaxed it. A reconstruction may have been missed, and no other thickness was tried."], "structure": {"cell": {"a": 5.53, "c": 26.062}, "sites": [["La", "3a", 0, 0, 0], ["Mg", "6c", 0, 0, 0.1443], ["Al", "3b", 0, 0, 0.5], ["Al", "6c", 0, 0, 0.3349], ["Al", "18h", 0.1644, 0.8356, 0.2487]], "relaxed_in": "r²SCAN", "starting_structure": "a calculated one from the Alexandria database", "slab": {"atoms": 72, "thickness_A": 14.1, "surface_cell": {"a": 9.26, "b": 11.06, "gamma": 72.6}}}, "values": {"surface_energy_J_per_m2": 0.95, "work_function_eV": 3.45, "tensile_surface_stress_averaged_over_directions_N_per_m": 0.8, "outer_atoms_move_out_from_slab_middle_A": {"La": -0.24}}, "ground_state": {"method": "r²SCAN", "program": "dft", "energy_above_hull_meV_per_atom": 22, "magnetic_order": "none"}, "notes_on_the_results": {"notes": ["Another cut of this face gives 0.93 J/m², as the mean of its two sides."]}, "run_times": {"this_property": ["The learned potential PET-OMat, first guess at the structure, which DFT may not use (12 atoms): 6 s on 4 vCPUs (AMD EPYC).", "The learned potential PET-OMat, screening and relaxations of candidate slabs, 4 runs (at most 112 atoms): from 36 s (1 face) to 4.9 min (12 faces) on 16 vCPUs, summing to 7.8 min.", "r²SCAN relaxation in a fixed cell, 6 runs (cell with vacuum): from 10 s (24 atoms, 49 k-points, 4 steps) to 89 s (72 atoms, 16 k-points, 5 steps) on 16 vCPUs, summing to 3.9 min.", "r²SCAN single point, 11 runs: from 12 s (12 atoms, 840 k-points) to 77 s (48 atoms, 60 k-points, cell with vacuum) on 16 vCPUs, summing to 6.1 min.", "Together these used 4.8 vCPU-hours.", "These runs were for 6 cuts of its faces together."]}}